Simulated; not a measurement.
{"formula": "MgPtAs", "space_group": "F-43m", "property": "relaxed structure and formation energy", "method": {"name": "r²SCAN", "program": "our DFT code", "known_error": "On compounds other than oxides and halides in our tests, it missed measured formation enthalpies by 0.06 eV per atom and volumes by 1.6% on average. Its competing phases and elements may have used any of our builds. Put on one zero, their energies agreed within 0.13 meV per atom in nine of ten, but about one magnetic run in fifty ended in another state."}, "notes": ["A learned potential took the relaxation's first steps, and DFT finished it. No distortion of lower symmetry was looked for, except any that an order of spins or orbitals brings, so the crystal may be unstable against one.", "The values with spin–orbit coupling rest on a further run, with no atom moved. All the others leave it out. In our tests on six compounds, our DFT code and VASP differed by 0.01 eV per atom on average in the coupling's effect on the formation energy.", "The hull is built from a list of measured and predicted phases of these elements, in the same method. Most of those were relaxed by a learned potential and then loosely by DFT, which in a few left the potential's cell as it was.", "In our tests the cohesive energies of 22 transition metals missed by 0.4 eV per atom on average, and a compound carries its elements' errors in proportion.", "The states at the Fermi level are averaged over about 0.1 eV.", "The formation energy is relative to hcp Mg, fcc Pt and black As (not its usual form)."], "values": {"formation_energy_eV_per_atom": -0.672, "energy_above_hull_meV_per_atom": 95, "cohesive_energy_eV_per_atom": 4.09, "band_gap_eV": 0.0, "states_at_fermi_level_per_eV_per_atom": 0.42, "unenhanced_sommerfeld_coefficient_mJ_per_K2_per_mol_of_atoms": 1.0, "density_g_per_cm3": 8.79, "volume_Å3_per_atom": 18.54, "magnetic_order": "none", "formation_energy_with_spin_orbit_eV_per_atom": -0.652, "band_gap_with_spin_orbit_eV": 0.0, "states_at_fermi_level_with_spin_orbit_per_eV_per_atom": 0.41, "dimensions_of_bonding": 3, "is_polar": false, "nearest_neighbours_Å": {"Mg–Pt": 2.62, "Pt–As": 2.62}, "neighbours": {"Mg": "4 Pt at 2.62 Å and 6 As at 3.03 Å", "Pt": "4 As at 2.62 Å and 4 Mg at 2.62 Å [PtAs₄ tetrahedron]", "As": "4 Pt at 2.62 Å and 6 Mg at 3.03 Å"}, "lowest_mixture_of_other_formulas": [{"formula": "MgPt", "space_group": "P4/mmm", "share_of_atoms": 0.417, "formation_energy_eV_per_atom": -0.912, "structure_is_by_analogy": true}, {"formula": "PtAs2", "space_group": "Pa-3", "share_of_atoms": 0.375, "formation_energy_eV_per_atom": -0.592, "structure_is_from": "the Materials Project"}, {"formula": "Mg3As2", "space_group": "Ia-3", "share_of_atoms": 0.208, "formation_energy_eV_per_atom": -0.794, "structure_is_from": "the Materials Project"}], "energy_above_that_mixture_meV_per_atom": 95}, "structure": {"cell": {"a": 6.06}, "sites": [["Mg", "4a", 0, 0, 0], ["Pt", "4c", 0.25, 0.25, 0.25], ["As", "4b", 0.5, 0.5, 0.5]], "relaxed_in": "r²SCAN", "before_relaxation": {"source": "a calculated one from the Alexandria database", "space_group": "F-43m", "cell": {"a": 6.116}, "sites": [["Mg", "4a", 0, 0, 0], ["Pt", "4c", 0.25, 0.25, 0.25], ["As", "4b", 0.5, 0.5, 0.5]]}}, "notes_on_the_results": {"notes": ["Through its 6 As, Mg shares faces with 4 Pt, edges with 12 Mg, and corners with 6 Mg (Mg–As–Mg 180°) and 12 Pt. Through its 4 As, Pt shares faces with 4 Mg, and corners with 12 Mg and 12 Pt (Pt–As–Pt 109°).", "Learned potentials relaxed some other structures of this formula and put them higher, and DFT didn't calculate them. The nearest is in space group P6_3/mmc, and is estimated to lie about 125 meV per atom higher.", "The relaxed crystal is itself among the listed phases, one built by analogy with a form of BaPtAs.", "No lower state came from starting with parallel spins."]}, "run_times": {"relaxation_and_ground_state": ["The learned potential PET-MAD, first guess at the structure, which DFT may not use (3 atoms): 12 s on 4 vCPUs (AMD EPYC).", "Our DFT code, r²SCAN single point, 4 runs (3 atoms): from 4 s (8×8×8 k-mesh, light settings) to 6 s (8×8×8 k-mesh, spin-polarised, light settings) on 4 vCPUs (Intel Xeon), summing to 20 s.", "Our DFT code, r²SCAN relaxation, 2 runs (3 atoms, 4 steps): 14 s (9×9×9 k-mesh) and 15 s (16×16×16 k-mesh) on 4 vCPUs (Intel Xeon).", "Our DFT code, r²SCAN single point with band energies (3 atoms, 9×9×9 k-mesh, bands at 132 k-points): 13 s on 4 vCPUs (Intel Xeon).", "Our DFT code, r²SCAN single point with density of states (3 atoms, 14×14×14 k-mesh): 16 s on 4 vCPUs (Intel Xeon).", "Our DFT code, r²SCAN+SOC single point with density of states (3 atoms, 14×14×14 k-mesh): 12 s on 16 vCPUs (AMD EPYC).", "Together these used 9.2 vCPU-minutes."]}}